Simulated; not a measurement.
{"formula": "AgNbMoO6", "space_group": "P-31c", "property": "relaxed structure and formation energy", "method": {"name": "r²SCAN", "program": "dft", "known_error": "On oxides and halides in our tests, it missed measured formation enthalpies by 0.07 eV per atom and volumes by 1% on average. Its competing phases and elements may have used any of our builds. Put on one zero, their energies agreed within 0.13 meV per atom in nine of ten, but about one magnetic run in fifty ended in another state."}, "notes": ["A learned potential took the relaxation's first steps, and DFT finished it. No distortion of lower symmetry was looked for, except any that an order of spins or orbitals brings, so the crystal may be unstable against one.", "The hull is built from a list of measured and predicted phases of these elements, in the same method. Most of those were relaxed by a learned potential and then loosely by DFT, which in a few left the potential's cell as it was.", "In our tests the cohesive energies of 22 transition metals missed by 0.4 eV per atom on average, and a compound carries its elements' errors in proportion.", "The formation energy is relative to fcc Ag, bcc Nb, bcc Mo and O₂ molecules.", "Our list of phases has no other structure of this formula, so none was compared.", "r²SCAN puts Cu's and Ag's filled d levels too high, so such a compound's gap is typically 0.8 to 1.5 eV too narrow, and can close."], "values": {"formation_energy_eV_per_atom": -2.017, "energy_above_hull_meV_per_atom": 87, "cohesive_energy_eV_per_atom": 5.57, "band_gap_eV": 1.14, "gap_is_direct": false, "least_direct_gap_eV": 1.31, "density_g_per_cm3": 5.61, "volume_Å3_per_atom": 12.92, "magnetic_order": "none", "dimensions_of_bonding": 3, "is_polar": false, "nearest_neighbours_Å": {"Mo–O": 1.92, "Nb–O": 1.99, "Ag–O": 2.42}, "neighbours": {"Ag": "6 O at 2.42 Å [AgO₆ octahedron]", "Nb": "6 O at 1.99 Å [NbO₆ octahedron, angles 78 to 97°]", "Mo": "6 O at 1.92 Å [MoO₆ octahedron, angles 81 to 97°]", "O": "1 Mo at 1.92 Å, 1 Nb at 1.99 Å (Mo–O–Nb 101°) and 1 Ag at 2.42 Å"}, "shortest_distances_of_other_pairs_Å": {"Nb–Mo": 3.01, "Ag–Nb": 3.89, "Ag–Mo": 3.89}, "lowest_mixture_of_other_formulas": [{"formula": "Ag2Mo2O7", "space_group": "P2_1/c", "share_of_atoms": 0.509, "formation_energy_eV_per_atom": -1.599, "structure_is_from": "the Materials Project"}, {"formula": "Nb12MoO33", "space_group": "P1", "share_of_atoms": 0.426, "formation_energy_eV_per_atom": -2.829, "structure_is_by_analogy": true}, {"formula": "Ag2MoO4", "space_group": "Fd-3m", "share_of_atoms": 0.065, "formation_energy_eV_per_atom": -1.314, "structure_is_from": "the Materials Project"}], "energy_above_that_mixture_meV_per_atom": 87}, "structure": {"cell": {"a": 5.216, "c": 9.868}, "sites": [["Ag", "2b", 0, 0, 0], ["Nb", "2c", "1/3", "2/3", 0.25], ["Mo", "2d", "2/3", "1/3", 0.25], ["O", "12i", 0.0093, 0.3834, 0.6412]], "relaxed_in": "r²SCAN", "before_relaxation": {"source": "a calculated one from the Alexandria database", "space_group": "P-31c", "cell": {"a": 5.296, "c": 10.182}, "sites": [["Ag", "2b", 0, 0, 0], ["Nb", "2c", "1/3", "2/3", 0.25], ["Mo", "2d", "2/3", "1/3", 0.25], ["O", "12i", 0.0093, 0.3821, 0.6428]]}}, "notes_on_the_results": {"notes": ["Through its 6 O, Ag shares corners with 6 Nb and 6 Mo. Through its 6 O, Nb shares edges with 3 Mo, and corners with 6 Ag. Through its 6 O, Mo shares edges with 3 Nb, and corners with 6 Ag.", "No lower state came from starting with parallel or opposed spins.", "The band gap is indirect, from M to a point near k = (0.33, 0.33, 0.48). The least direct gap lies at a point near k = (0.37, 0.25, 0.27). Here k is in the reciprocal axes of the conventional cell."]}, "run_times": {"relaxation_and_ground_state": ["The learned potential PET-MAD, first guess at the structure, which DFT may not use (18 atoms): 12 s on 4 vCPUs (AMD EPYC).", "r²SCAN single point, 4 runs (18 atoms): from 7 s (32 k-points, light settings) to 13 s (196 k-points) on 4 vCPUs (AMD EPYC), summing to 43 s.", "r²SCAN relaxation (18 atoms, 48 k-points, 6 steps): 14 s on 4 vCPUs (AMD EPYC).", "r²SCAN single point with band energies (18 atoms, 48 k-points, bands at 53 k-points): 7 s on 16 vCPUs (AMD EPYC).", "r²SCAN single point with band energies, 2 runs (18 atoms, 48 k-points): 14 s (bands at 30 k-points) and 14 s (bands at 21 k-points) on 4 vCPUs (AMD EPYC).", "Together these used 8.3 vCPU-minutes."]}}